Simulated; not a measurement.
{"formula": "La2Ir4PtGe3", "space_group": "P-4m2", "property": "relaxed structure and formation energy", "method": {"name": "r²SCAN", "program": "our DFT code", "known_error": "On alloys and other crystals with few anions or none in our tests, it missed measured formation enthalpies by 0.05 eV per atom and volumes by 1.5% on average. Its competing phases and elements may have used any of our builds. Put on one zero, their energies agreed within 0.13 meV per atom in nine of ten, but about one magnetic run in fifty ended in another state."}, "notes": ["A learned potential took the relaxation's first steps, and DFT finished it. No distortion of lower symmetry was looked for, except any that an order of spins or orbitals brings, so the crystal may be unstable against one.", "The values with spin–orbit coupling rest on a further run, with no atom moved. All the others leave it out. In our tests on six compounds, our DFT code and VASP differed by 0.01 eV per atom on average in the coupling's effect on the formation energy.", "The hull is built from a list of measured and predicted phases of these elements, in the same method. Most of those were relaxed by a learned potential and then loosely by DFT, which in a few left the potential's cell as it was.", "In our tests the cohesive energies of 22 transition metals missed by 0.4 eV per atom on average, and a compound carries its elements' errors in proportion.", "The states at the Fermi level are averaged over about 0.1 eV.", "A label such as Ir1 counts that element's sites, in the structure's order.", "The formation energy is relative to double hcp La, fcc Ir, fcc Pt and diamond Ge.", "Our list of phases has no other structure of this formula, so none was compared."], "values": {"formation_energy_eV_per_atom": -0.771, "energy_above_hull_meV_per_atom": 71, "cohesive_energy_eV_per_atom": 6.14, "band_gap_eV": 0.0, "states_at_fermi_level_per_eV_per_atom": 0.54, "unenhanced_sommerfeld_coefficient_mJ_per_K2_per_mol_of_atoms": 1.27, "density_g_per_cm3": 12.82, "volume_Å3_per_atom": 18.9, "magnetic_order": "none", "formation_energy_with_spin_orbit_eV_per_atom": -0.759, "band_gap_with_spin_orbit_eV": 0.0, "states_at_fermi_level_with_spin_orbit_per_eV_per_atom": 0.54, "dimensions_of_bonding": 3, "is_polar": false, "nearest_neighbours_Å": {"Ir–Ge": 2.44, "Ir–Pt": 2.58, "La–Ir": 3.21}, "neighbours": {"La": "8 Ir (4 at 3.21 and 4 at 3.38 Å), 6 Ge (4 at 3.28 and 2 at 3.36 Å) and 2 Pt at 3.36 Å [1 more Ge at 3.94 Å]", "Ir1 and Ir2": "4 Ge at 2.50 Å, 4 Ir at 3.01 Å and 4 La at 3.38 Å", "Ir3": "3 Ge (1 at 2.44 and 2 at 2.58 Å), 2 Pt at 2.58 Å and 4 La at 3.21 Å", "Pt": "4 Ir at 2.58 Å, 4 Ge at 3.01 Å and 4 La at 3.36 Å [distorted cuboctahedron]", "Ge1": "4 Ir at 2.58 Å, 4 Pt at 3.01 Å and 4 La at 3.36 Å [distorted cuboctahedron]", "Ge2": "5 Ir (1 at 2.44 and 4 at 2.50 Å) and 4 La at 3.28 Å"}, "shortest_distances_of_other_pairs_Å": {"Ge–Ge": 4.0}, "lowest_mixture_of_other_formulas": [{"formula": "LaIr2Ge", "space_group": "I4_1/amd", "share_of_atoms": 0.389, "formation_energy_eV_per_atom": -0.871, "structure_is_by_analogy": true}, {"formula": "La5Ir19Ge12", "space_group": "P-62m", "share_of_atoms": 0.297, "formation_energy_eV_per_atom": -0.664, "structure_is_by_analogy": true}, {"formula": "LaIrPtGe2", "space_group": "P4/nmm", "share_of_atoms": 0.243, "formation_energy_eV_per_atom": -0.982, "structure_is_from": "OQMD"}, {"formula": "La2Pt8Ge", "space_group": "Amm2", "share_of_atoms": 0.071, "formation_energy_eV_per_atom": -0.949, "structure_is_from": "OQMD"}], "energy_above_that_mixture_meV_per_atom": 71}, "structure": {"cell": {"a": 4.255, "c": 10.442}, "sites": [["La", "2g", 0, 0.5, 0.2514], ["Ir", "1a", 0, 0, 0], ["Ir", "1b", 0.5, 0.5, 0], ["Ir", "2g", 0, 0.5, 0.6405], ["Pt", "1c", 0.5, 0.5, 0.5], ["Ge", "1d", 0, 0, 0.5], ["Ge", "2g", 0, 0.5, 0.8738]], "relaxed_in": "r²SCAN", "before_relaxation": {"source": "a calculated one from the Alexandria database", "space_group": "P-4m2", "cell": {"a": 4.268, "c": 10.571}, "sites": [["La", "2g", 0, 0.5, 0.2507], ["Ir", "1a", 0, 0, 0], ["Ir", "1b", 0.5, 0.5, 0], ["Ir", "2g", 0, 0.5, 0.6416], ["Pt", "1c", 0.5, 0.5, 0.5], ["Ge", "1d", 0, 0, 0.5], ["Ge", "2g", 0, 0.5, 0.8735]]}}, "notes_on_the_results": {"notes": ["No lower state came from starting with parallel or opposed spins."]}, "run_times": {"relaxation_and_ground_state": ["The learned potential PET-MAD, first guess at the structure, which DFT may not use (10 atoms): 11 s on 4 vCPUs (AMD EPYC).", "Our DFT code, r²SCAN single point, 9 runs (10 atoms): from 15 s (192 k-points, light settings) to 42 s (192 k-points, spin-polarised, light settings) on 4 vCPUs (Intel Xeon), summing to 4.4 min.", "Our DFT code, r²SCAN single point, 3 runs (20 atoms, spin-polarised, light settings): from 19 s (128 k-points) to 29 s (98 k-points) on 16 vCPUs, summing to 72 s.", "Our DFT code, r²SCAN relaxation (10 atoms, 196 k-points, 6 steps): 55 s on 4 vCPUs (Intel Xeon).", "Our DFT code, r²SCAN single point with band energies (10 atoms, 256 k-points, bands at 126 k-points): 19 s on 16 vCPUs (Intel Xeon).", "Our DFT code, r²SCAN single point with density of states (10 atoms, 147 k-points, 1,176-point k-mesh for the density of states): 49 s on 4 vCPUs (Intel Xeon).", "Our DFT code, r²SCAN+SOC single point with density of states (10 atoms, 147 k-points, 1,176-point k-mesh for the density of states): 46 s on 16 vCPUs (Intel Xeon).", "Together these used 62 vCPU-minutes."]}}